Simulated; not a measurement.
{"formula": "NbMo", "space_group": "Pm-3m", "property": "plasma frequency and Fermi velocity", "method": {"name": "r²SCAN", "program": "The DFT code and BoltzTraP2 26.3.1", "known_error": "In our tests on 28 metals, its plasma frequencies missed the measured ones by 13% in the median and were mostly too high, most of all in the magnets Fe and FeSn, at 1.7 and 2.6 times the measured."}, "notes": ["BoltzTraP2 interpolated the bands from 231 irreducible k-points. The sums over the Fermi surface are at 300 K, without spin–orbit coupling. The plasma frequency is Drude's, unscreened. All electrons are taken to have one mean free path λ, which isn't calculated. Correlations that make electrons heavier are left out."], "values": {"plasma_frequency_eV": 8.41, "rms_fermi_velocity_1e5_m_per_s": 9.02, "resistivity_times_mean_free_path_1e-16_ohm_m2": 6.48}, "structure": {"cell": {"a": 3.219}, "sites": [["Nb", "1a", 0, 0, 0], ["Mo", "1b", 0.5, 0.5, 0.5]], "relaxed_in": "r²SCAN", "starting_structure": "a calculated one from the Open Quantum Materials Database"}, "ground_state": {"method": "r²SCAN", "program": "dft", "energy_above_hull_meV_per_atom": 0, "magnetic_order": "none"}, "notes_on_the_results": {"notes": ["On their own k-mesh, these sums have 0.55 states per eV and atom at the Fermi level."]}, "run_times": {"this_property": ["r²SCAN single point with band energies, 3 runs (2 atoms, 1,372 k-points): from 5 s (bands at 91 k-points) to 9 s (bands at 320 k-points) on 4 vCPUs (Intel Xeon), summing to 21 s.", "BoltzTraP2, band interpolation and Boltzmann transport, 2 runs (2 atoms, 4 bands): 8 s (91 irreducible k-points) and 10 s (231 irreducible k-points) on 4 vCPUs (AMD EPYC).", "Together these used 2.6 vCPU-minutes."]}}